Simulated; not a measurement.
{"formula": "BaZrO3", "space_group": "Pm-3m", "property": "relaxed structure and ground state", "method": {"name": "MS2", "program": "VASP 6.6.1", "in_general": "The crystal is relaxed with density functional theory in VASP, a plane-wave PAW code, using MS2, a meta-GGA functional, with spin. DFT starts from a learned potential's guess (PET-MAD or PET-OMat) where that lies near the starting structure, and from the starting structure too where the guess goes far. A few collinear magnetic orders are tried wherever a moment survives, and the relaxation keeps the starting symmetry unless such an order lowers it. All this is at 0 K, for perfectly ordered crystals, without zero-point energy, spin–orbit coupling, a Hubbard U or long-range dispersion forces. VASP gives the energies, forces and stresses, and our own optimiser moves the atoms and the cell, with the stress corrected for the finite cutoff. In our tests, runs on one structure settled in states up to 0.17 eV per atom apart, and volumes were up to 8% too small."}, "values": {"volume_Å3_per_atom": 14.8, "density_g_per_cm3": 6.2, "formation_energy_eV_per_atom": -3.415, "band_gap_eV": 3.48, "least_direct_gap_eV": 3.74, "magnetic_order": "none"}, "structure": {"cell": {"a": 4.198}, "sites": [["Ba", "1a", 0, 0, 0], ["Zr", "1b", 0.5, 0.5, 0.5], ["O", "3c", 0, 0.5, 0.5]], "relaxed_in": "MS2", "starting_structure": "a measured one from the Crystallography Open Database", "before_relaxation": {"space_group": "Pm-3m", "cell": {"a": 4.191}, "sites": [["Ba", "1a", 0, 0, 0], ["Zr", "1b", 0.5, 0.5, 0.5], ["O", "3c", 0, 0.5, 0.5]]}}, "measured": ["Measured at an unlisted temperature: a = 4.191 Å (Levin et al., Journal of Solid State Chemistry 175, 170, 2003; COD 1532743). The relaxed volume is 0.5% larger."], "notes_on_the_results": {"notes": ["Relaxed BaZrO₃: space group Pm-3m, 5 atoms in the primitive cell, 14.80 Å³ per atom, 6.20 g/cm³", "Neighbours: Ba has 12 O at 2.97 Å [BaO₁₂ cuboctahedron]. Zr has 6 O at 2.10 Å [ZrO₆ octahedron]. O has 2 Zr at 2.10 Å (180° apart) and 4 Ba at 2.97 Å. The shortest Ba–Zr distance is 3.64 Å.", "Formation energy: −3.415 eV per atom, from bcc Ba (space group Im-3m), hcp Zr (space group P6_3/mmc) and O₂ molecules.", "Magnetism: no moments survive from a start with parallel spins.", "Band gap (MS2): 3.48 eV, indirect, from R to Γ. The least direct gap is 3.74 eV, at Γ."]}, "run_times": {"this_calculation": ["VASP, MS2 single point, 2 runs (5 atoms): 28 s (256 k-points) and 59 s (54 k-points, spin-polarised, light settings) on 4 vCPUs (AMD EPYC).", "The learned potential PET-OMat, finite-difference Hessian to precondition DFT's relaxation (5 atoms): 10 s on 4 vCPUs (AMD EPYC).", "VASP, MS2 relaxation (5 atoms, 54 k-points, 3 steps): 57 s on 4 vCPUs (AMD EPYC).", "VASP, MS2 single point with band energies (5 atoms, 128 k-points, bands at 52 k-points): 92 s on 4 vCPUs (AMD EPYC).", "Together these used 16 vCPU-minutes."]}}